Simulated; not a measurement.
{"formula": "C24H20I2N4O10", "space_group": "P-1", "property": "effective masses", "method": {"name": "r²SCAN+rVV10 without spin–orbit coupling or phonons, as the bare bands' conductivity masses, averaged over each edge's carriers at 300 K", "program": "The DFT code and BoltzTraP2 26.3.1", "known_error": "We have no test on crystals of molecules or on bands as narrow as its electrons', whose masses depend strongly on the functional, and whose real carriers often hop as small polarons."}, "notes": ["A carrier's mass is the harmonic mean over directions.", "The distance to the next band is the least at one k-point, among the states within 0.1 eV of the edge.", "Spin–orbit coupling on its heavy atoms can change the masses markedly.", "Values are capped at 50 mₑ. A heavier mass is only rough, and the interpolation's noise can make it far too light.", "Coordinates of k are in the reciprocal axes of the conventional cell."], "caution": "The crystal's structure or ground state is in some doubt; see the notes after the results.", "values": {"electron_mass_mₑ": 6.3, "electron_masses_by_direction_mₑ": {"at 15° from the normal to the ac plane": 3.2, "at 19° from the normal to the bc plane": 9.3, "at 9° from c": 16}, "electron_density_of_states_mass_mₑ": 7.1, "effective_density_of_conduction_states_at_300_K_per_cm3": 4.8e+20, "conduction_bottom_at": "near k = (0.31, 0.37, −0.04)", "distance_to_the_next_conduction_band_eV": 0.03, "hole_mass_mₑ": 1.4, "hole_masses_by_direction_mₑ": {"along [110]": 0.46, "at 3° from the normal to the ab plane": "over 50", "at 9° from [1−10]": "over 50"}, "hole_density_of_states_mass_mₑ": 5.9, "effective_density_of_valence_states_at_300_K_per_cm3": 3.6e+20, "valence_top_at": "zone-boundary point k = (0.5, 0, 0)", "distance_to_the_next_valence_band_eV": 0.73}, "structure": {"cell": {"a": 6.349, "b": 7.374, "c": 13.648, "alpha": 98.3, "beta": 100.55, "gamma": 92.41}, "sites": [["C", "2i", 0.0151, 0.4109, 0.4889], ["C", "2i", 0.0276, 0.7247, 0.2822], ["C", "2i", 0.0327, 0.5991, 0.7663], ["C", "2i", 0.0646, 0.3205, 0.9915], ["C", "2i", 0.1135, 0.4269, 0.7587], ["C", "2i", 0.1499, 0.6458, 0.0385], ["C", "2i", 0.1704, 0.7248, 0.5496], ["C", "2i", 0.1841, 0.3756, 0.2642], ["C", "2i", 0.2154, 0.4674, 0.0305], ["C", "2i", 0.2453, 0.7031, 0.3155], ["C", "2i", 0.3227, 0.5283, 0.3059], ["C", "2i", 0.4005, 0.8636, 0.3605], ["H", "2i", 0.0341, 0.1406, 0.716], ["H", "2i", 0.1157, 0.1816, 0.9848], ["H", "2i", 0.1756, 0.3627, 0.4992], ["H", "2i", 0.1646, 0.0315, 0.3948], ["H", "2i", 0.2454, 0.9887, 0.6008], ["H", "2i", 0.2412, 0.2392, 0.2544], ["H", "2i", 0.2819, 0.4108, 0.7849], ["H", "2i", 0.3818, 0.4404, 0.0547], ["H", "2i", 0.4276, 0.1327, 0.4204], ["H", "2i", 0.491, 0.5127, 0.3323], ["O", "2i", 0.1063, 0.9101, 0.8223], ["O", "2i", 0.1147, 0.8912, 0.5801], ["O", "2i", 0.3566, 0.6861, 0.552], ["O", "2i", 0.3746, 0.7381, 0.8231], ["O", "2i", 0.4021, 0.1519, 0.6334], ["N", "2i", 0.181, 0.7602, 0.8071], ["N", "2i", 0.3225, 0.0199, 0.394], ["I", "2i", 0.3771, 0.8681, 0.0947]], "relaxed_in": "r²SCAN+rVV10", "starting_structure": "a measured one from the Crystallography Open Database"}, "ground_state": {"method": "r²SCAN+rVV10", "program": "dft", "energy_above_hull_meV_per_atom": 327, "magnetic_order": "none"}, "notes_on_the_results": {"notes": ["Holes, whose edge lies at the zone-boundary point k = (0.5, 0, 0): 0.46 mₑ along [110], 170 at 3° from the normal to the ab plane and 910 at 9° from [1−10], with a harmonic mean of 1.37. Their density-of-states mass, with all bands and valleys, is 5.94 mₑ. At the edge's own wavevector, the next band lies 0.93 eV lower. Among the states within 0.1 eV of the edge, that vertical distance falls to about 0.73 eV.", "The remaining notes are on the crystal's structure and ground state.", "Its volume ends 6% smaller than in the measured structure from which it began. The calculation leaves out thermal and zero-point expansion.", "In our tests on crystals of molecules, so narrow a gap in r²SCAN+rVV10 was typically 25 to 40% narrower than HSE06's, which may itself be too narrow."]}, "run_times": {"this_property": ["r²SCAN+rVV10 single point with band energies, 6 runs (60 atoms, 18 k-points): from 11 s (bands at 1 k-point) to 1.7 min (bands at 320 k-points) on 16 vCPUs, summing to 5.8 min.", "BoltzTraP2, band interpolation and Boltzmann transport (60 atoms, 4 bands, 578 irreducible k-points): 7 s on 4 vCPUs (Intel Xeon).", "Together these used 92 vCPU-minutes."]}}